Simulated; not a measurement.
{"formula": "Ba2PdBi6", "space_group": "P-3m1", "property": "Bader charges", "method": {"name": "r²SCAN+rVV10, with Bader's analysis of the density", "program": "our DFT code", "known_error": "In our tests on over 100 crystals, our DFT code's and VASP's mean charges of an element differed by 0.01 e in the median, and by about 0.3 e at most, in perchlorates, where our DFT code's match a calculation with all the electrons."}, "notes": ["A Bader charge is not an oxidation state: in a salt it's usually smaller, and in an alloy it also counts how the atoms share the space.", "Our own script averages the atoms' charges, and gives any maximum of the density on a bond between two like atoms of a non-metal or metalloid to those atoms.", "Electrons between the atoms, as in an electride, count as an atom's unless the density has a maximum there.", "The values leave out spin–orbit coupling."], "values": {"mean_charges_e": {"Ba": 1.21, "Pd": -0.52, "Bi": -0.32}, "mean_basin_volumes_Å3": {"Ba": 27.9, "Pd": 21.9, "Bi": 34.8}}, "structure": {"cell": {"a": 7.237, "c": 6.314}, "sites": [["Ba", "2d", "1/3", "2/3", 0.213], ["Pd", "1a", 0, 0, 0], ["Bi", "6i", 0.174, 0.826, 0.7095]], "relaxed_in": "r²SCAN+rVV10", "starting_structure": "a calculated one from the Alexandria database"}, "ground_state": {"method": "r²SCAN+rVV10", "program": "our DFT code", "energy_above_hull_meV_per_atom": 78, "magnetic_order": "none"}, "run_times": {"this_property": ["Our DFT code, r²SCAN+rVV10 single point with Bader charges (9 atoms, 384 k-points): 12 s on 16 vCPUs (AMD EPYC)."]}}